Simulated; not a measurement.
{"formula": "Y4Rh3Au", "space_group": "P4/mmm", "property": "Mössbauer parameters", "of": {"nucleus": "197Au"}, "method": {"name": "r²SCAN", "program": "dft", "known_error": "In our tests on ten salts, and no alloy, its splittings missed the measured ones by 0.4 mm/s on average, and by as much where they were small."}, "notes": ["The parameters are for atoms at rest. They are calculated with harder PAW data than usual. Velocities are for the γ ray of 77.3 keV.", "Spin–orbit coupling is left out, which can move the gradients at and beside Au. In our tests it moved some heavy elements' by next to nothing, and Bi's in Bi₂Se₃ by over half.", "The line was fitted to shifts from −1.47 to +2.45 mm/s, so one outside that range may be further off."], "caution": "Some of these results are doubtful; see the notes after them.", "values": {"sites": {"Au": {"isomer_shift_mm_per_s": null, "quadrupole_splitting_mm_per_s": null}}}, "structure": {"cell": {"a": 4.901, "c": 6.901}, "sites": [["Y", "4i", 0, 0.5, 0.2442], ["Rh", "1a", 0, 0, 0], ["Rh", "1b", 0, 0, 0.5], ["Rh", "1c", 0.5, 0.5, 0], ["Au", "1d", 0.5, 0.5, 0.5]], "relaxed_in": "r²SCAN", "starting_structure": "a calculated one from the Alexandria database"}, "ground_state": {"method": "r²SCAN", "program": "dft", "energy_above_hull_meV_per_atom": 33, "magnetic_order": "none"}, "notes_on_the_results": {"notes": ["At Au the isomer shift comes out as +6.73 mm/s.", "At Au the quadrupole splitting comes out as 0.01 mm/s in size. That isn't given as a value, since a coarser mesh of k-points changes it by 0.14 mm/s.", "The isomer shift is against a source in Pt, from the density at the nucleus by a straight line that is fitted to the measured shifts of 12 sites. It misses those by nearly a fifth of their range, so the shift isn't given as a value.", "The remaining notes are on the crystal's structure and ground state.", "Another structure of this formula, one built by analogy with a form of Y₄Ag₃Au, in space group P4/mmm too but with its atoms arranged differently, lies 20 meV per atom below the crystal."]}, "run_times": {"this_property": ["r²SCAN single point with electric field gradients (8 atoms, 2,304 k-points, 800 eV cutoff): 27 s on 16 vCPUs (AMD EPYC).", "r²SCAN single point with electric field gradients (8 atoms, 1,134 k-points, 800 eV cutoff): 49 s on 4 vCPUs (AMD EPYC).", "Together these used 10 vCPU-minutes."]}}